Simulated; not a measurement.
{"formula": "Li2EuSiSe4", "space_group": "I-42m", "property": "altermagnetism and spin splitting", "method": {"name": "r²SCAN", "program": "dft", "known_error": "Its classing of a given order agreed with a second analysis for all 137 antiferromagnets in our tests, so it is as sure as the calculated order and structure."}, "notes": ["In the calculated order, spins are opposed in all of the Eu–Eu pairs at 6.26 Å and in none at 6.84 Å. The real crystal's pattern can be another.", "The remaining notes are on the crystal's structure and ground state.", "r²SCAN can make the volume of a compound of divalent Eu 5% too small.", "r²SCAN puts europium's filled 4f states too high, so the real gap may be much wider than r²SCAN's.", "r²SCAN can choose the wrong magnetic order, or give one to a crystal that really has none."], "values": {"is_altermagnet": false, "largest_spin_moment_within_a_sphere_μB": 6.92}, "structure": {"cell": {"a": 6.841, "c": 7.947}, "sites": [["Li", "4d", 0, 0.5, 0.25], ["Eu", "2a", 0, 0, 0], ["Si", "2b", 0, 0, 0.5], ["Se", "8i", 0.1938, 0.1938, 0.3376]], "relaxed_in": "r²SCAN", "starting_structure": "a calculated one, made by putting other elements into a structure from the Materials Project or the Crystallography Open Database and relaxing it with the learned potential PET-OMat"}, "ground_state": {"method": "r²SCAN", "program": "dft", "energy_above_hull_meV_per_atom": 4, "magnetic_order": "antiferromagnetic"}, "notes_on_the_results": {"notes": ["It isn't an altermagnet, since a translation takes one spin's atoms to the other's, which makes the two spins' bands the same at every k-point. None of the orders that were searched is one."]}}